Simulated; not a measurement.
{"formula": "Na2BaSi4", "space_group": "Ima2", "property": "relaxed structure and formation energy", "method": {"name": "r²SCAN", "program": "dft", "known_error": "On alloys and other crystals with few anions or none in our tests, it missed measured formation enthalpies by 0.05 eV per atom and volumes by 1.5% on average. Its competing phases and elements may have used one too. Put on one zero, their energies agreed within 0.13 meV per atom in nine of ten, but about one magnetic run in fifty ended in another state."}, "notes": ["A learned potential took the relaxation's first steps, and DFT finished it. No distortion of lower symmetry was looked for, except any that an order of spins or orbitals brings, so the crystal may be unstable against one.", "The hull is built from a list of measured and predicted phases of these elements, in the same method. Most of those were relaxed by a learned potential and then loosely by DFT, which in a few left the potential's cell as it was.", "A label such as Na1 counts that element's sites, in the structure's order.", "The formation energy is relative to bcc Na, bcc Ba and diamond Si.", "Our list of phases has no other structure of this formula, so none was compared.", "The gap in r²SCAN is typically 20 to 30% too narrow, by our tests."], "structure": {"cell": {"a": 9.521, "b": 18.062, "c": 8.566}, "sites": [["Na", "4a", 0, 0, 0], ["Na", "4b", 0.25, 0.1243, 0.1659], ["Na", "8c", 0.0331, 0.226, 0.5021], ["Ba", "4a", 0, 0, 0.4995], ["Ba", "4b", 0.25, 0.6669, 0.3312], ["Si", "4b", 0.25, 0.0273, 0.7777], ["Si", "4b", 0.25, 0.1187, 0.5752], ["Si", "4b", 0.25, 0.5468, 0.7246], ["Si", "4b", 0.25, 0.635, 0.9376], ["Si", "8c", 0.1214, 0.6596, 0.7043], ["Si", "8c", 0.1222, 0.1405, 0.8106]], "relaxed_in": "r²SCAN", "before_relaxation": {"source": "a measured one from the Crystallography Open Database", "space_group": "Ima2", "cell": {"a": 9.524, "b": 17.98, "c": 8.57}, "sites": [["Na", "4a", 0, 0, 0], ["Na", "4b", 0.25, 0.1305, 0.1709], ["Na", "8c", 0.0332, 0.2267, 0.498], ["Ba", "4a", 0, 0, 0.4958], ["Ba", "4b", 0.25, 0.6658, 0.326], ["Si", "4b", 0.25, 0.0276, 0.7735], ["Si", "4b", 0.25, 0.1192, 0.5699], ["Si", "4b", 0.25, 0.5454, 0.721], ["Si", "4b", 0.25, 0.6353, 0.934], ["Si", "8c", 0.1215, 0.6589, 0.6993], ["Si", "8c", 0.1221, 0.141, 0.8046]]}}, "values": {"formation_energy_eV_per_atom": -0.24, "energy_above_hull_meV_per_atom": 0, "cohesive_energy_eV_per_atom": 3.51, "band_gap_eV": 1.3, "gap_is_direct": false, "least_direct_gap_eV": 1.43, "density_g_per_cm3": 2.67, "volume_Å3_per_atom": 26.31, "magnetic_order": "none", "dimensions_of_bonding": 3, "is_polar": true, "nearest_neighbours_Å": {"Si–Si": 2.38, "Na–Si": 2.9, "Ba–Si": 3.27}, "neighbours": {"Na1": "8 Si at 3.09 to 3.57 Å and 2 Na at 3.57 Å", "Na2": "7 Si at 3.13 to 3.76 Å and 6 Na (2 at 3.57, 2 at 3.68 and 2 at 3.99 Å)", "Na3": "6 Si at 2.90 to 3.20 Å, 1 Ba at 3.63 Å and 2 Na at 3.68 and 3.99 Å", "Ba1": "10 Si at 3.27 to 3.86 Å [2 more Si at 4.01 Å]", "Ba2": "9 Si at 3.42 to 3.69 Å and 2 Na at 3.63 Å [1 more Si at 4.01 Å]", "Si1": "3 Si (1 at 2.39 and 2 at 2.40 Å), 2 Na at 3.09 Å and 3 Ba (2 at 3.40 and 1 at 3.54 Å)", "Si2": "3 Si at 2.39 Å, 3 Na (2 at 2.90 and 1 at 3.51 Å) and 2 Ba at 3.27 Å", "Si3": "3 Si (2 at 2.38 and 1 at 2.42 Å), 3 Na (1 at 3.13 and 2 at 3.17 Å) and 2 Ba at 3.45 Å [1 more Ba at 4.01 Å]", "Si4": "3 Si (2 at 2.39 and 1 at 2.42 Å), 2 Na at 3.20 Å and 4 Ba (1 at 3.42, 2 at 3.45 and 1 at 3.69 Å)", "Si5": "3 Si (1 at 2.38, 1 at 2.39 and 1 at 2.45 Å), 4 Na (2 at 3.07 to 3.18 and 2 at 3.57 to 3.61 Å) and 2 Ba at 3.42 and 3.54 Å [1 more Ba at 4.01 Å]", "Si6": "3 Si (1 at 2.39, 1 at 2.40 and 1 at 2.43 Å), 4 Na at 3.04 to 3.29 Å and 2 Ba at 3.58 and 3.86 Å"}, "lowest_mixture_of_other_formulas": [{"formula": "NaSi", "space_group": "C2/c", "share_of_atoms": 0.571, "formation_energy_eV_per_atom": -0.069, "structure_is_from": "the Materials Project"}, {"formula": "BaSi2", "space_group": "Pnma", "share_of_atoms": 0.429, "formation_energy_eV_per_atom": -0.456, "structure_is_from": "the Materials Project"}], "energy_above_that_mixture_meV_per_atom": -5}, "measured": ["Measured at 296 K: a = 9.524 Å, b = 17.980 Å and c = 8.570 Å (Huang and Corbett, Solid State Sciences 1, 555, 1999; COD 1519035). The relaxed volume is 0.4% larger. In the measured cell, the relaxed fractional coordinates put every atom within 0.14 Å of its measured place.", "Measured: volume 26.21 Å³/atom (296 K, diffraction)."], "notes_on_the_results": {"notes": ["The relaxed crystal is itself among the listed phases, one from the Materials Project, and the Materials Project or the COD lists a sample in its space group.", "No moments survive from a start with parallel spins.", "The band gap is indirect, from Γ to the zone-boundary point k = (0, 0.5, 0.5). The least direct gap lies at Γ. Here k is in the reciprocal axes of the conventional cell."]}, "run_times": {"relaxation_and_ground_state": ["r²SCAN single point (28 atoms, 16 k-points, spin-polarised): 36 s on 4 vCPUs (AMD EPYC).", "r²SCAN single point (28 atoms, 48 k-points): 14 s on 16 vCPUs (AMD EPYC).", "r²SCAN relaxation (28 atoms, 16 k-points, 5 steps): 15 s on 16 vCPUs (AMD EPYC).", "r²SCAN single point with band energies, 2 runs (28 atoms, 16 k-points): 23 s (bands at 28 k-points) and 31 s (bands at 46 k-points) on 16 vCPUs (AMD EPYC).", "Together these used 25 vCPU-minutes."]}}